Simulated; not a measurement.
{"material": "amorphous SiO₂/largely crystalline HfO₂ with an oxide layer of 50% Ce and 50% Ge", "family": "dipole layers between amorphous silica and largely crystalline hafnia", "design": {"dopant": "Ge", "codopant": "Ce", "share": 50}, "added_cations_1e14_per_cm2": {"Ce": 3.63, "Ge": 3.63}, "method": "Learned potentials made this structure. NEP89 quenched the two films, and PET-MAD relaxed them, and then, with every mass set to 25 u, melted the middle of the stack at 5000 K, held it at 3200 K for 4.5 ps, cooled it to 1400 K in 9 ps and then to 100 K, and relaxed it. r²SCAN at 500 eV (PAW, Γ point, dipole correction) then relaxed it for up to 12 steps, towards 0.12 eV/Å. Atoms tagged 0 stayed where the potentials put them, and those tagged 2 moved as one body. The undoped stacks' and crystalline oxides' values were calculated beforehand in the DFT code, with the same PAW files. A threshold shift is the vacuum step of a blank, which is the same stack with a layer of HfO₂, less this stack's.", "check_against_measurements": "This method missed its check: for six elements, differences between mean shifts were 0.32 V off, where 0.25 was allowed and predicting no change gives 0.44. That supports a large change's direction, and not its size. The other quantities are unchecked. No measured shift was compared for Ce. No measured shift was compared for Ge.", "limits": "There is no silicon channel, gate metal or fixed charge, and the layer was put at the interface by hand. The potentials have no explicit long-range electrostatics. PET-MAD's energies favour large dipoles more than r²SCAN's do, so it probably exaggerates differences between layers. The slab's free faces can set its gap. The melt's height is fixed by an assumed volume for each oxide, which the added thickness mostly repeats.", "note": "This is one small glass. Its step scatters from glass to glass by 0.6 to 1.2 V, depending on the layer, so only the mean of many is a prediction. A state's shares are as the DFT code divides it among the atoms, and another division would give other shares.", "zero_of_the_shifts": "The blank only adds HfO₂ to HfO₂, which should shift nothing, yet its vacuum step lies 0.26 ± 0.05 V from that of the stack with no layer, for an unknown cause. So the zero of these shifts is unsure by about that much, and those from the blank were mostly more negative than the measured ones.", "threshold_shift_of_all_cells_V": {"mean": -0.392, "standard_error": 0.061, "cells": 122, "mean_from_the_stack_with_no_layer": -0.126}, "r2SCAN": {"vacuum_step_hafnia_less_silica_eV": -1.489, "slab_gap_eV": 1.441, "highest_filled_state_shares": {"O": 0.94, "Si": 0.0, "Hf": 0.06, "Ce": 0.01, "Ge": 0.0}, "lowest_empty_state_shares": {"O": 0.03, "Si": 0.0, "Hf": 0.0, "Ce": 0.97, "Ge": 0.0}, "threshold_shift_V": -0.351, "largest_force_left_eV_per_angstrom": 0.104, "dopants": {"Ce": {"effective_coordination_number": 4.91, "oxygen_bond_angstrom": 2.234, "share_of_its_oxygens_on_Si": 0.15, "share_of_its_oxygens_on_Hf": 0.7}, "Ge": {"effective_coordination_number": 4.21, "oxygen_bond_angstrom": 1.773, "share_of_its_oxygens_on_Si": 0.33, "share_of_its_oxygens_on_Hf": 0.33}}, "Si_O_Si_bridges": 45, "oxygens_on_one_Si": 6, "O_O_bonds": 0}, "structure_from_the_learned_potentials": {"cell_angstrom": [10.5, 10.5, 30.0], "elements": "O Si O Si O O Si Si O Si O Si O O O O Si O O O O Si Si O O O Si O O O O O Si O O O O Si O O O O Si O O Si Si Si O O O Si O O Si O O O O O O Si Si O O O O O Si Si Si Si O Hf O O Hf O O O Hf Hf O O O Hf O Hf O Hf O O Hf O O O O Hf O O O O O Hf Hf O O Hf Hf O O Hf Hf O Hf O O Hf O O O O O O O O Hf O Hf O Hf O O O O O O Hf O O O Hf Hf Hf Ce Ge O O Ge O O Ge O Ce O O O O O Ce O O Ce Ge O O O O", "tags": "001110000111110001010111100110010101011101101011111100110110000000000011112222222112121111212222121111112121222222222121111222211122121211112111111111111111111111111111", "positions_angstrom": [[10.264, 2.8, 5.726], [2.263, 7.018, 7.271], [3.984, 5.443, 12.954], [7.189, 0.676, 12.59], [3.629, 7.406, 11.144], [3.798, 2.827, 8.516], [10.419, 5.594, 7.766], [8.931, 3.667, 6.235], [3.517, 6.931, 6.268], [5.255, 6.39, 13.473], [5.284, 1.65, 10.282], [3.843, 2.363, 10.085], [8.4, 4.474, 11.626], [5.042, 9.452, 10.858], [2.628, 7.058, 8.851], [5.298, 7.05, 8.092], [6.586, 6.3, 8.684], [2.132, 7.948, 18.5], [7.691, 7.498, 8.749], [8.716, 6.87, 11.004], [1.378, 5.684, 7.088], [0.416, 3.514, 13.796], [4.165, 8.683, 11.946], [9.122, 2.427, 10.19], [0.667, 0.078, 11.31], [4.754, 1.205, 6.574], [3.985, 2.627, 6.911], [7.208, 0.148, 11.034], [2.223, 1.469, 13.093], [5.816, 10.239, 8.545], [1.142, 0.468, 6.357], [4.892, 7.977, 13.226], [9.658, 3.0, 8.797], [2.944, 9.664, 12.306], [2.437, 2.69, 6.363], [1.763, 4.323, 13.256], [10.167, 6.987, 8.543], [7.553, 5.803, 11.407], [3.572, 3.578, 11.14], [5.641, 0.696, 13.141], [7.506, 3.908, 5.449], [1.089, 8.082, 10.701], [5.854, 0.128, 10.132], [3.308, 9.922, 7.667], [10.287, 2.786, 12.501], [5.055, 7.336, 6.504], [0.435, 9.48, 10.169], [9.042, 7.598, 9.588], [6.487, 5.687, 10.176], [7.724, 2.199, 12.511], [9.385, 9.133, 9.907], [2.835, 4.704, 12.046], [1.452, 8.335, 6.763], [1.031, 9.946, 8.763], [2.27, 7.036, 10.401], [2.774, 1.22, 10.494], [5.306, 8.948, 6.281], [1.938, 5.577, 11.015], [6.662, 6.123, 12.708], [5.923, 6.235, 5.639], [10.247, 4.506, 8.949], [1.723, 9.815, 7.342], [6.281, 4.722, 6.21], [6.855, 5.044, 7.7], [4.933, 3.802, 6.282], [8.547, 2.899, 7.618], [9.44, 5.187, 6.545], [0.447, 2.175, 8.212], [0.943, 2.064, 6.642], [4.836, 10.209, 7.239], [2.152, 0.504, 11.818], [8.881, 2.959, 11.707], [7.408, 3.928, 16.676], [9.087, 6.938, 20.374], [0.645, 6.435, 24.488], [0.64, 8.876, 24.549], [9.394, 2.488, 24.126], [2.39, 6.484, 22.529], [4.14, 6.434, 24.486], [2.392, 1.236, 22.545], [2.391, 7.73, 24.118], [2.676, 6.968, 20.411], [1.09, 2.646, 15.028], [9.391, 9.209, 22.736], [7.821, 2.735, 20.804], [5.894, 2.488, 24.127], [5.18, 0.038, 18.721], [5.903, 1.184, 20.343], [9.066, 1.358, 15.898], [0.706, 9.292, 19.275], [5.888, 6.488, 22.528], [0.648, 7.597, 20.619], [0.644, 5.071, 23.011], [2.392, 3.954, 22.73], [7.642, 8.877, 24.551], [0.642, 3.633, 24.545], [2.561, 3.36, 17.579], [9.391, 7.732, 24.119], [7.59, 10.237, 17.869], [10.205, 4.232, 16.928], [4.416, 7.839, 19.8], [6.357, 2.394, 18.716], [3.465, 0.2, 15.104], [7.972, 8.43, 17.355], [4.142, 10.323, 23.027], [8.929, 2.465, 18.53], [9.394, 6.484, 22.532], [7.754, 4.001, 19.324], [7.643, 10.324, 23.029], [5.893, 3.959, 22.732], [7.643, 1.191, 24.504], [2.392, 2.486, 24.127], [0.642, 10.323, 23.028], [9.396, 3.954, 22.728], [7.645, 5.071, 23.008], [0.645, 1.189, 24.504], [4.14, 8.875, 24.547], [9.357, 1.367, 20.347], [4.143, 1.189, 24.502], [5.86, 4.948, 19.01], [4.17, 0.152, 21.016], [7.636, 0.206, 20.819], [5.896, 7.957, 16.959], [5.893, 9.213, 22.74], [7.645, 3.633, 24.542], [5.892, 1.24, 22.545], [5.891, 7.731, 24.118], [2.339, 0.043, 18.927], [6.195, 5.941, 16.971], [7.64, 5.367, 20.928], [4.142, 5.07, 23.01], [2.391, 9.209, 22.736], [0.774, 2.353, 19.979], [9.393, 1.235, 22.546], [8.993, 8.955, 15.76], [7.64, 6.436, 24.482], [7.344, 6.779, 18.639], [2.471, 1.305, 20.467], [9.683, 7.997, 18.547], [6.027, 1.04, 15.876], [4.141, 3.632, 24.543], [3.833, 4.241, 18.998], [7.407, 1.549, 17.159], [6.038, 6.691, 20.364], [0.629, 6.039, 17.806], [9.307, 10.408, 14.88], [8.241, 6.306, 16.184], [10.031, 0.268, 18.7], [1.768, 0.842, 14.757], [4.142, 5.467, 20.868], [1.398, 0.556, 16.499], [4.843, 1.205, 14.634], [4.273, 2.86, 14.7], [4.062, 9.25, 17.868], [8.171, 10.325, 13.53], [7.496, 7.965, 20.855], [1.754, 5.919, 16.066], [9.646, 4.405, 14.354], [2.149, 5.382, 19.361], [0.543, 2.094, 17.557], [0.4, 10.38, 14.156], [9.581, 5.26, 19.3], [3.18, 4.438, 15.526], [8.843, 4.677, 15.907], [4.297, 5.235, 17.222], [4.0, 2.588, 20.122], [5.384, 5.938, 15.012], [0.629, 10.44, 20.971]]}, "structure_after_r2SCAN": {"cell_angstrom": [10.5, 10.5, 30.0], "elements": "O Si O Si O O Si Si O Si O Si O O O O Si O O O O Si Si O O O Si O O O O O Si O O O O Si O O O O Si O O Si Si Si O O O Si O O Si O O O O O O Si Si O O O O O Si Si Si Si O Hf O O Hf O O O Hf Hf O O O Hf O Hf O Hf O O Hf O O O O Hf O O O O O Hf Hf O O Hf Hf O O Hf Hf O Hf O O Hf O O O O O O O O Hf O Hf O Hf O O O O O O Hf O O O Hf Hf Hf Ce Ge O O Ge O O Ge O Ce O O O O O Ce O O Ce Ge O O O O", "tags": "001110000111110001010111100110010101011101101011111100110110000000000011112222222112121111212222121111112121222222222121111222211122121211112111111111111111111111111111", "positions_angstrom": [[10.264, 2.8, 5.726], [2.263, 7.018, 7.271], [4.142, 5.51, 12.908], [7.367, 0.635, 12.549], [3.713, 7.49, 11.1], [3.798, 2.827, 8.516], [10.419, 5.594, 7.766], [8.931, 3.667, 6.235], [3.517, 6.931, 6.268], [5.38, 6.488, 13.432], [5.388, 1.714, 10.251], [3.925, 2.385, 10.073], [8.402, 4.45, 11.67], [5.116, 9.549, 10.898], [2.628, 7.058, 8.851], [5.298, 7.05, 8.092], [6.586, 6.3, 8.684], [2.49, 8.06, 18.372], [7.691, 7.498, 8.749], [8.792, 6.835, 10.965], [1.378, 5.684, 7.088], [0.614, 3.567, 13.721], [4.221, 8.756, 11.941], [9.149, 2.434, 10.197], [0.724, 0.135, 11.279], [4.754, 1.205, 6.574], [3.985, 2.627, 6.911], [7.314, 0.186, 10.974], [2.368, 1.559, 13.015], [5.816, 10.239, 8.545], [1.142, 0.468, 6.357], [4.951, 8.056, 13.225], [9.658, 3.0, 8.797], [2.978, 9.7, 12.308], [2.437, 2.69, 6.363], [1.969, 4.381, 13.248], [10.167, 6.987, 8.543], [7.619, 5.804, 11.385], [3.692, 3.614, 11.116], [5.831, 0.696, 13.12], [7.506, 3.908, 5.449], [1.145, 8.114, 10.724], [5.93, 0.182, 10.116], [3.308, 9.922, 7.667], [10.48, 2.886, 12.401], [5.055, 7.336, 6.504], [0.462, 9.494, 10.182], [9.055, 7.61, 9.57], [6.525, 5.678, 10.176], [7.963, 2.135, 12.592], [9.414, 9.13, 9.932], [2.992, 4.759, 12.011], [1.452, 8.335, 6.763], [1.031, 9.946, 8.763], [2.335, 7.086, 10.408], [2.874, 1.223, 10.458], [5.306, 8.948, 6.281], [2.048, 5.62, 11.022], [6.779, 6.244, 12.679], [5.923, 6.235, 5.639], [10.247, 4.506, 8.949], [1.723, 9.815, 7.342], [6.281, 4.722, 6.21], [6.855, 5.044, 7.7], [4.933, 3.802, 6.282], [8.547, 2.899, 7.618], [9.44, 5.187, 6.545], [0.447, 2.175, 8.212], [0.943, 2.064, 6.642], [4.836, 10.209, 7.239], [2.218, 0.546, 11.782], [9.004, 2.977, 11.716], [7.713, 4.053, 16.638], [9.47, 7.058, 20.277], [1.036, 6.588, 24.369], [1.031, 9.03, 24.43], [9.786, 2.642, 24.008], [2.782, 6.637, 22.41], [4.532, 6.587, 24.367], [2.783, 1.39, 22.426], [2.782, 7.883, 23.999], [3.038, 7.112, 20.302], [1.269, 2.702, 14.962], [9.782, 9.362, 22.617], [8.252, 2.909, 20.691], [6.285, 2.642, 24.008], [5.551, 0.118, 18.639], [6.26, 1.284, 20.229], [9.251, 1.414, 15.701], [1.062, 9.436, 19.132], [6.28, 6.641, 22.41], [1.027, 7.749, 20.492], [1.035, 5.224, 22.892], [2.783, 4.108, 22.611], [8.034, 9.03, 24.432], [1.034, 3.786, 24.427], [2.849, 3.504, 17.459], [9.783, 7.886, 24.001], [7.926, 10.316, 17.731], [10.51, 4.425, 16.799], [4.783, 7.96, 19.654], [6.721, 2.49, 18.642], [3.666, 0.328, 15.029], [8.308, 8.498, 17.26], [4.533, 10.476, 22.908], [9.272, 2.578, 18.387], [9.786, 6.638, 22.413], [8.117, 4.134, 19.188], [8.034, 10.478, 22.911], [6.285, 4.112, 22.613], [8.035, 1.344, 24.385], [2.784, 2.64, 24.008], [1.033, 10.476, 22.909], [9.787, 4.108, 22.609], [8.037, 5.224, 22.89], [1.037, 1.343, 24.385], [4.531, 9.028, 24.429], [9.706, 1.511, 20.237], [4.535, 1.342, 24.384], [6.184, 5.032, 18.918], [4.534, 0.272, 20.898], [8.014, 0.349, 20.701], [6.214, 8.049, 16.898], [6.284, 9.366, 22.621], [8.037, 3.787, 24.423], [6.284, 1.394, 22.426], [6.283, 7.884, 23.999], [2.716, 0.142, 18.785], [6.486, 6.011, 16.883], [8.013, 5.51, 20.806], [4.533, 5.224, 22.892], [2.782, 9.362, 22.618], [1.155, 2.467, 19.825], [9.784, 1.389, 22.427], [9.336, 8.996, 15.683], [8.032, 6.589, 24.363], [7.717, 6.789, 18.49], [2.836, 1.395, 20.345], [10.052, 8.086, 18.41], [6.207, 1.146, 15.859], [4.533, 3.785, 24.424], [4.151, 4.372, 18.909], [7.696, 1.62, 17.046], [6.409, 6.8, 20.239], [0.993, 6.179, 17.708], [9.518, 10.437, 14.743], [8.448, 6.424, 15.968], [10.355, 0.387, 18.602], [1.959, 0.918, 14.68], [4.512, 5.616, 20.754], [1.572, 0.608, 16.412], [5.064, 1.303, 14.577], [4.522, 2.964, 14.565], [4.432, 9.329, 17.75], [8.336, 10.211, 13.444], [7.869, 8.11, 20.638], [2.082, 6.099, 15.954], [9.858, 4.481, 14.25], [2.479, 5.517, 19.3], [0.854, 2.234, 17.465], [0.617, 10.44, 14.044], [9.978, 5.383, 19.214], [3.461, 4.565, 15.424], [9.115, 4.815, 15.805], [4.576, 5.36, 17.161], [4.337, 2.698, 19.987], [5.527, 6.02, 14.964], [1.036, 10.564, 20.843]]}, "run_times": ["melt and quench of 2 cells with the learned potential PET-MAD, 64 runs (168 atoms): 2,917 to 5,629 s each on 4 vCPUs (AMD EPYC, Intel Xeon).", "r²SCAN relaxation, 128 runs (168 atoms): 474 to 12,619 s each on 16 vCPUs (AMD EPYC, Intel Xeon).", "HSE06 single point, 4 runs (168 atoms): 518 to 1,249 s each on 16 vCPUs (AMD EPYC, Intel Xeon)."]}